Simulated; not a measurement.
{"series": "Splitting the dimer of M(NCO)4, in the gas", "what_changes": "the central atom, M", "about": "These values are gathered from the members' own records, and the series may have further members that aren't given here. A pair of members is compared in the methods that have both. The methods disagree on it if two put it in opposite orders, each by more than any stated margin, and it's otherwise too close to tell if one is within that margin. Signs are counted likewise. A percentage is null where the mean size is within the margin. Agreement between methods doesn't show that they're right.", "quantities": [{"quantity": "the reaction's enthalpy at 298 K, in kJ/mol", "methods_and_checks": ["Single points, in Gaussian bases, on PBE0-D3(BJ) structures, with shared vibrational and spin–orbit terms. CCSD(T) is in a triple-zeta basis, with MP2's correction to quadruple zeta. A member may never have been made. The check that follows covers only the members that are marked as within it. On 20 measured enthalpies of splitting dimers (halides of Li, Na, K, Al, Ga, In, Sn and Fe, and Al2Me6), ωB97M-V is off by a mean of 5 kJ/mol (3.1%), and passes the marks that were set beforehand."], "members": [{"member": "Ti(NCO)4", "note": "The dimer is bridged by 2 NCO.", "ωB97M-V": 48.5, "PBE0-D3(BJ)": 45.8, "r²SCAN-D4": 43.4, "ωB97M(2)": 66.3}, {"member": "Zr(NCO)4", "note": "The dimer is bridged by 2 NCO.", "ωB97M-V": 103.0, "PBE0-D3(BJ)": 91.7, "r²SCAN-D4": 92.9, "ωB97M(2)": 113.0}, {"member": "Hf(NCO)4", "note": "The dimer is bridged by 2 NCO.", "ωB97M-V": 100.0, "PBE0-D3(BJ)": 87.8, "r²SCAN-D4": 86.6, "ωB97M(2)": 114.4}, {"member": "V(NCO)4", "note": "The dimer is bridged by 2 NCO. In ωB97M-V the broken-symmetry singlet (a mixture of spins, with ⟨S²⟩ = 1.02 in ωB97M-V) of [V(NCO)4]2 is only 0 kJ/mol higher, which is too little to be sure of its spin.", "ωB97M-V": 66.1, "PBE0-D3(BJ)": 58.5, "r²SCAN-D4": 57.5, "ωB97M(2)": 84.7}], "agreement": {"margin": 4.0, "all methods": {"on_each_member's_sign": {"agree": 4, "disagree": 0}, "on_each_pair's_order": {"agree": 5, "disagree": 0, "too_close_to_tell": 1}}, "PBE0-D3(BJ) against ωB97M-V": {"on_each_member's_sign": {"agree": 4, "disagree": 0}, "on_each_pair's_order": {"agree": 5, "disagree": 0, "too_close_to_tell": 1}, "mean_difference": -8.45, "mean_absolute_difference_as_percent_of_the_mean_size": 10.6, "mean_absolute_difference_in_changes_between_members_as_percent_of_their_mean_size": 16.3}, "r²SCAN-D4 against ωB97M-V": {"on_each_member's_sign": {"agree": 4, "disagree": 0}, "on_each_pair's_order": {"agree": 5, "disagree": 0, "too_close_to_tell": 1}, "mean_difference": -9.3, "mean_absolute_difference_as_percent_of_the_mean_size": 11.7, "mean_absolute_difference_in_changes_between_members_as_percent_of_their_mean_size": 13.4}, "ωB97M(2) against ωB97M-V": {"on_each_member's_sign": {"agree": 4, "disagree": 0}, "on_each_pair's_order": {"agree": 5, "disagree": 0, "too_close_to_tell": 1}, "mean_difference": 15.2, "mean_absolute_difference_as_percent_of_the_mean_size": 19.1, "mean_absolute_difference_in_changes_between_members_as_percent_of_their_mean_size": 14.8}}}]}